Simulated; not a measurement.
{"formula": "Zn3SnSb3", "space_group": "R-3", "property": "Mössbauer parameters", "of": {"nucleus": "121Sb"}, "method": {"name": "r²SCAN+rVV10", "program": "dft", "known_error": "In our tests its isomer shifts missed 16 measured ones by 0.5 mm/s on average, and its quadrupole couplings missed 83 measured ones of various elements, three of them Sb's, by 10% in the median."}, "notes": ["The parameters are for atoms at rest. Velocities are for the γ ray of 37.13 keV. The coupling is eQVzz, for the ground level's tabulated quadrupole moment Q of −543 mb (Stone, IAEA, INDC(NDS)-0833, 2021).", "The isomer shift is against InSb, from the density at the nucleus by a straight line that is fitted to the measured shifts of 16 sites. In our tests that line put InSb itself at +0.47 mm/s, and not at zero. How well it ranks similar crystals hasn't been tested.", "Spin–orbit coupling is left out, which can move the gradients at and beside Sn and Sb. In our tests it moved some heavy elements' by next to nothing, and Bi's in Bi₂Se₃ by over half."], "structure": {"cell": {"a": 7.431, "c": 22.341}, "sites": [["Zn", "18f", 0.0058, 0.3243, 0.4632], ["Sn", "6c", 0, 0, 0.3367], ["Sb", "18f", 0.004, 0.3441, 0.5855]], "relaxed_in": "r²SCAN+rVV10", "starting_structure": "a calculated one from the Alexandria database"}, "values": {"sites": {"Sb": {"isomer_shift_mm_per_s": -0.39, "quadrupole_coupling_mm_per_s": -2.15, "Vzz_1e21_V_per_m2": 4.91, "asymmetry": 0.73, "Vzz_axis": "at 83° to its shortest bond (to Zn)"}}}, "ground_state": {"method": "r²SCAN+rVV10", "program": "dft", "energy_above_hull_meV_per_atom": 98, "magnetic_order": "none"}, "notes_on_the_results": {"notes": ["By Löwdin's projections, Sb's valence shell holds 1.78 s and 4.06 p electrons, of which the p orbital along the axis of Vzz holds 1.31 electrons, and the two across it 1.38 each on average. These counts move charge from anions to cations, so they compare only between sites with like neighbours, and to about 0.03 electron. In our tests an imbalance of under 0.2 electron followed the gradient poorly. In a few test crystals an s electron was worth about −19 mm/s of shift, and a p electron +1."]}, "run_times": {"this_property": ["r²SCAN+rVV10 single point with electric field gradients, 2 runs (14 atoms): 14 s (320 k-points) and 17 s (648 k-points) on 16 vCPUs (AMD EPYC).", "r²SCAN+rVV10 single point (14 atoms, 320 k-points): 30 s on 16 vCPUs (Intel Xeon).", "Together these used 16 vCPU-minutes."]}}